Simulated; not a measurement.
{"formula": "Ta4AlSiC2", "space_group": "P-6m2", "property": "optical response and colour of a metal", "method": {"name": "r²SCAN", "program": "dft", "known_error": "In our tests on 21 metals, its reflectance near 633 nm missed the measured one by 4 percentage points in the median, but by 19 to 28 in copper, TiN and AuAl₂, and in an earlier test by 38 in VN."}, "notes": ["The spectrum is that of independent particles, without local fields or spin–orbit coupling. The free electrons' damping isn't calculated, but taken as 0.1 eV. The transitions between bands are smeared by 0.1 eV, and their lifetimes, which would smooth peaks and dips, are left out.", "A reflectance is a flat surface's at normal incidence, and the colour is that of its mirror reflection in daylight. They and ε are means over polarisations. The film is free-standing and has that mean ε, and the sunlight is AM1.5G. The sphere is far smaller than the wavelength, and a value for a range is a mean over photon energy. The dip is the lowest clear local minimum from 390 to 750 nm, and its place is only rough.", "The lowest plasmon is taken as the first energy at which ε₁ rises through zero with an ε₂ under 2, or under 5 if that zero is sharp. The strongest peak of energy loss can lie far higher. Over 8 eV ε₁ often grazes zero, so the plasmon can be many eV wide, and another zero could have counted. Its energy hasn't been tested against measurement."], "values": {"unscreened_plasma_energy_of_free_electrons_eV": 4.25, "least_unscreened_plasma_energy_over_polarisations_eV": 1.59, "polarisation_of_plasmon_and_onset": "across c", "lowest_plasmon_eV": 21.61, "interband_onset_eV": null, "reflectance_percent": {"450 nm": 42, "550 nm": 51, "633 nm": 60, "650 nm": 59}, "permittivity_at_633_nm": {"ε1": -3.5, "ε2": 26}, "dip_in_reflectance": {"wavelength_nm": 440, "reflectance_percent": 41}, "interband_ε2": {"0.5 eV": 43, "0.75 eV": 43, "1 eV": 34, "1.25 eV": 26, "1.5 eV": 22, "2 eV": 23, "3 eV": 16, "5 eV": 9.8}, "plasmonic_quality_−ε1/ε2_at_633_nm": 0.14, "colour_CIELAB": {"L*": 77, "a*": 4, "b*": 10, "C*": 11}, "sunlight_absorbed_by_an_opaque_piece_percent": 44, "daylight_through_a_10_nm_film_percent": 27, "width_of_hyperbolic_range_eV": 0.15, "absorption_of_a_small_sphere_in_water_um2_per_um3": {"400 to 700 nm": 14, "700 to 1350 nm": 5.1}, "mean_interband_ε2_from_800_to_2500_nm": 33}, "structure": {"cell": {"a": 3.137, "c": 13.121}, "sites": [["Ta", "2g", 0, 0, 0.3539], ["Ta", "2h", "1/3", "2/3", 0.1668], ["Al", "1a", 0, 0, 0], ["Si", "1d", "1/3", "2/3", 0.5], ["C", "2i", "2/3", "1/3", 0.2595]], "relaxed_in": "r²SCAN", "starting_structure": "a calculated one from the Open Quantum Materials Database"}, "ground_state": {"method": "r²SCAN", "program": "dft", "energy_above_hull_meV_per_atom": 65, "magnetic_order": "none"}, "notes_on_the_results": {"notes": ["The free electrons' plasma energy is 4.25 eV (5.1 across c and 1.6 along c). The plasmon is given for light polarised across c, where the crystal conducts best. That polarisation's ε₁ first rises through zero at 1.19 eV, but with an ε₂ of 16 that is too damped to count as a plasmon. The lowest zero that is sharp, or has little loss, is the plasmon at 21.61 eV.", "Up to 8 eV, the mean ε₂ of the transitions between bands has local peaks of 42 at 0.7 eV, 29 at 1.8 eV and 18 at 3.5 eV. For light polarised across c, the ε₂ of the transitions between bands is already over 1 at 0.3 eV, the lowest energy that is looked at, so no onset is given. A clear window, in which it stays under 1 just above the plasmon, is looked for only where the plasmon lies under 5 eV.", "At 633 nm, by axis, ε is −6.4 + 28i across c and 2.3 + 21i along c. Depending on the polarisation, it reflects 63% across c and 53% along c, a contrast of 10 points.", "Between 0.5 and 5 eV, a small sphere of it in water absorbs with its most prominent peak at 2.48 eV, where its cross-section for each volume is 18 μm² per μm³ and ε is −0.55 + 11i for the polarisation that absorbs most. By 5 eV that cross-section has risen further, to 47. The sphere's plasmon needs ε₁ near −3.5 and a small ε₂.", "From 0.32 eV to 0.47 eV the crystal is hyperbolic: ε₁ is negative for one polarisation and positive for another, and in both larger in size than ε₂. The loss matters least at 0.41 eV, where ε is −92 + 74i across c and 49 + 41i along c. Its lower end is set by the positive ε₁, and just beyond it ε is 43 + 44i along c. Its upper end is set by the negative ε₁, and just beyond it ε is −67 + 69i across c."]}, "run_times": {"this_property": ["r²SCAN single point with independent-particle optics (8 atoms, 784 k-points, 90 bands, k·p interpolation between the k-points): 70 s on 4 vCPUs (AMD EPYC)."]}}